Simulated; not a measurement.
{"formula": "C6H14Mo2N2O8S4Zn", "space_group": "P2_1", "property": "band gap under pressure", "method": {"name": "r²SCAN+rVV10, from cells of slightly less and more volume with the shape and atoms relaxed, at 0 K", "program": "dft", "known_error": "In our tests of r²SCAN on nine mostly stiff crystals without moments, the gap's dE/d ln V was on average 1.0 eV from the measured one and its dE/dP 7 meV per GPa, though a soft crystal's error per GPa can be many times that."}, "notes": ["The remaining notes are on the crystal's structure and ground state.", "The gap in r²SCAN+rVV10 is typically 20 to 30% too narrow, by our tests."], "caution": "Some of these results are doubtful; see the notes after them.", "structure": {"cell": {"a": 8.618, "b": 10.259, "c": 9.826, "beta": 108.42}, "sites": [["N", "2a", 0.0172, 0.0015, 0.4853], ["N", "2a", 0.1753, 0.1599, 0.9953], ["H", "2a", 0.0536, 0.4534, 0.7378], ["H", "2a", 0.0796, 0.5645, 0.5354], ["H", "2a", 0.1168, 0.0576, 0.4901], ["H", "2a", 0.1002, 0.0822, 0.992], ["H", "2a", 0.136, 0.7604, 0.3052], ["H", "2a", 0.1632, 0.1853, 0.8916], ["H", "2a", 0.2389, 0.9083, 0.3682], ["H", "2a", 0.3372, 0.3313, 0.4799], ["H", "2a", 0.3439, 0.1351, 0.6538], ["H", "2a", 0.3774, 0.0305, 0.0257], ["H", "2a", 0.4152, 0.7116, 0.8959], ["H", "2a", 0.4296, 0.1261, 0.5328], ["H", "2a", 0.4429, 0.2395, 0.9313], ["H", "2a", 0.4774, 0.4202, 0.581], ["Zn", "2a", 0.4653, 0.8904, 0.6582], ["Mo", "2a", 0.0571, 0.8885, 0.6927], ["Mo", "2a", 0.1124, 0.3304, 0.1116], ["C", "2a", 0.0102, 0.4066, 0.6327], ["C", "2a", 0.1356, 0.3091, 0.6164], ["C", "2a", 0.1512, 0.8381, 0.384], ["C", "2a", 0.3466, 0.122, 0.0678], ["C", "2a", 0.3705, 0.1107, 0.2273], ["C", "2a", 0.4567, 0.2306, 0.045], ["O", "2a", 0, 0.3995, 0.9555], ["O", "2a", 0.135, 0.2925, 0.4867], ["O", "2a", 0.2192, 0.9809, 0.7826], ["O", "2a", 0.2265, 0.2484, 0.7198], ["O", "2a", 0.2855, 0.1907, 0.2737], ["O", "2a", 0.3899, 0.0748, 0.5977], ["O", "2a", 0.4547, 0.3493, 0.5085], ["O", "2a", 0.4738, 0.0341, 0.3021], ["S", "2a", 0.0799, 0.7015, 0.8297], ["S", "2a", 0.1633, 0.5019, 0.2749], ["S", "2a", 0.229, 0.7646, 0.5641], ["S", "2a", 0.3957, 0.3882, 0.1018]], "relaxed_in": "r²SCAN+rVV10", "starting_structure": "a measured one from the Crystallography Open Database"}, "values": {"gap_slope_with_pressure_meV_per_GPa": null, "gap_slope_with_log_volume_eV": null, "least_direct_gap_slope_with_log_volume_eV": null, "hydrostatic_bulk_modulus_GPa": null}, "ground_state": {"method": "r²SCAN+rVV10", "program": "dft", "energy_above_hull_meV_per_atom": 136, "band_gap_eV": 2.72, "magnetic_order": "none"}, "notes_on_the_results": {"notes": ["Under pressure the structure rearranges, with atoms moving by up to 0.17 Å, so the numbers that follow may be far off, and don't count as results. With 2% less and more volume (steps of 0.02 in ln V), and the shape and atoms relaxed, the pressure changes by +0.36 and −0.32 GPa, which is a bulk modulus of 17.0 GPa. Each 1% of volume changes a by 0.40%, b by 0.62% and c by 0.08%, and the angles too. The r²SCAN+rVV10 gap changes by −4 meV when squeezed and by +1 meV when stretched, so dE/d ln V is 0.14 eV and dE/dP is −8.4 meV per GPa. The least direct gap changes by −3 meV when squeezed and by +1 meV when stretched, so its dE/d ln V is 0.09 eV and its dE/dP is −5.5 meV per GPa.", "Its elastic constants didn't settle whether the structure is mechanically stable, and these results are for it with its symmetry kept."]}, "run_times": {"this_property": ["r²SCAN+rVV10 relaxation in a fixed cell, 9 runs (74 atoms, 48 k-points): from 73 s (4 steps) to 5.1 min (9 steps) on 16 vCPUs, summing to 23 min.", "r²SCAN+rVV10 single point with band energies, 3 runs (74 atoms, 16 k-points): from 26 s (bands at 23 k-points) to 43 s (bands at 24 k-points) on 16 vCPUs (Intel Xeon), summing to 1.8 min.", "Together these used 6.7 vCPU-hours."]}}